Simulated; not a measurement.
{"formula": "K2SeBr6", "space_group": "P4/mnc", "property": "point defect", "of": {"defect": "interstitial Br"}, "method": {"name": "HSE06 supercell at one k-point, with the atoms held where r²SCAN+rVV10 left them after a search in PBEsol, and corrected for its size", "program": "VASP 6.6.1, with our DFT code for the band gap and the permittivities, our DFT code for the step to the valence-band top, and pydefect 0.10.1 for the correction", "known_error": "This sort of defect wasn't checked systematically, but donors' levels deeper than 0.1 eV were 0.3 eV from measured ones on average, and anion vacancies' 0.5 eV. Any check of this hybrid's levels against measurement, here or in the notes, used r²SCAN's step from the supercell's highest filled level to the valence-band top. None was repeated with the hybrid's own step, which is used here. That step is calculated in our DFT code, and is taken to be the same in VASP."}, "notes": ["Charges from +1 to −1 were calculated, in a supercell of 54 atoms whose images lie 10.1 Å apart. There, at one mean-value k-point, away from Γ, VASP relaxed nine defect structures with PBEsol, and then, with r²SCAN+rVV10, the best at each charge that the defect held. A relaxation stops, often at its first step in the second functional, once it is predicted to gain under 4 meV more in the first or 8 meV in the second, and that gain is counted. One that runs out of steps may have up to 50 meV left. The size correction (after Kumagai and Oba) uses a static permittivity of 7.9 to 10.6 by axis.", "Each charge's spin was chosen at a k-point that splits degenerate levels, and in PBEsol unless another came close there, so a higher one may be the true one. Only its likeliest places were calculated, so a lower one may have been missed. Only the nearest neighbours are listed, so longer bonds may be left out.", "The remaining notes are on the crystal's structure and ground state.", "The gap of a halide in r²SCAN+rVV10 is typically 25 to 35% too narrow, by our tests."], "caution": "Some of these results are doubtful; see the notes after them.", "structure": {"cell": {"a": 7.163, "c": 10.763}, "sites": [["K", "4d", 0, 0.5, 0.25], ["Se", "2a", 0, 0, 0], ["Br", "4e", 0, 0, 0.2403], ["Br", "8h", 0.2053, 0.2957, 0]], "relaxed_in": "r²SCAN+rVV10", "starting_structure": "a calculated one from the Materials Cloud three-dimensional crystals database, as copied in the data set Massive Atomic Diversity"}, "values": {"host_band_gap_eV": 2.48, "stable_charges": [1, 0, -1], "transition_levels": [{"charges": "+1/0", "above_valence_band_eV": 1.68, "below_conduction_band_eV": 0.8}, {"charges": "0/-1", "above_valence_band_eV": 1.87, "below_conduction_band_eV": 0.6}]}, "ground_state": {"method": "r²SCAN+rVV10", "program": "our DFT code", "energy_above_hull_meV_per_atom": 0, "magnetic_order": "none"}, "notes_on_the_results": {"notes": ["VASP then ran HSE06 on three of the defect's structures and on the perfect cell, with the atoms held. Those are the states that were stable in r²SCAN or might become so, and the hybrid hasn't tested any other charge. The valence-band top is the perfect cell's highest level, moved by HSE06's own step from its k-point to the true top, and the gap of 2.5 eV is HSE06's by our DFT code. The step from the perfect cell's highest filled level to the valence-band top is 0.17 eV, by two HSE06 runs in our DFT code on r²SCAN+rVV10's structures: the perfect supercell at its one k-point, and the crystal's own cell on a k-mesh. Having only one k-point shifts that level, usually downwards through the exact exchange, and counting the step from it cancels that error.", "As the Fermi level rises through the gap, the defect's charge goes from +1 to 0, then −1. (+1/0) lies 1.68 eV above the valence-band top and 0.80 eV below the conduction-band bottom. (0/−1) lies 1.87 eV above the valence-band top and 0.60 eV below the conduction-band bottom.", "Counting from the valence-band top, the study from r²SCAN+rVV10's energies, in the same gap, has (+1/0) at 1.57 eV; (0/−1) at 2.00 eV.", "At a charge of −1, it has 6 Br at 2.74 to 2.91 Å. At a charge of 0, with one unpaired electron and 55% of the atoms' spin on one Br, it has 4 Br at 2.88 to 3.49 Å and 2 K at 3.17 to 3.25 Å, and 2 Br atoms have moved 1.0 Å away from it. At a charge of +1, it has 2 Br at 2.52 Å, and one Br atom has moved 0.8 Å away from it.", "At a charge of +1 at least one starting structure didn't settle, or rearranged the whole cell, and is left out.", "The charge 0 is stable by only 0.10 eV, which is within this method's error, so it may not be stable at all. In the study in r²SCAN, the last electron at a charge of −1 is bound hardly more deeply, if at all, than one that traps itself in the perfect crystal, which gains 0.50 eV with its self-interaction avoided. So it may belong or pass to the host, and that charge may not be stable. HSE06 often makes so wide a gap too narrow, by a few tenths of an eV or, in the widest, by over 2 eV, so levels may lie further from one edge or both than is given, and one just inside the true gap may be missed.", "Another form of this crystal is 2 meV per atom lower, so this one may be unstable to a distortion that this supercell can't hold."]}, "run_times": {"this_property": ["Our DFT code, r²SCAN single point, 2 runs (18 atoms): 12 s (36 k-points) and 15 s (72 k-points) on 4 vCPUs (AMD EPYC).", "Our DFT code, r²SCAN single point with band energies (18 atoms, 36 k-points, bands at 30 k-points): 11 s on 16 vCPUs (AMD EPYC).", "Our DFT code, r²SCAN single point with band energies (18 atoms, 36 k-points, bands at 13 k-points): 17 s on 4 vCPUs (AMD EPYC).", "Our DFT code, HSE06 single point (18 atoms, 32 k-points): 50 s on 32 vCPUs (Intel Xeon).", "Our DFT code, r²SCAN single point with band energies (18 atoms, 32 k-points, bands at 4 k-points): 13 s on 4 vCPUs (Intel Xeon).", "Our DFT code, r²SCAN DFPT Γ-point phonons, permittivity and Born charges with their ground state (18 atoms, 36 k-points, further k-points of its own for the field's response): 88 s on 16 vCPUs (Intel Xeon).", "pydefect, finite-size charge corrections, 11 runs: 2 to 3 s each on 4 vCPUs (AMD EPYC), summing to 27 s.", "Our DFT code, HSE06 single point of the perfect supercell for the step to the valence-band top (54 atoms, 1 k-point): 12 s on 16 vCPUs (Intel Xeon).", "Our DFT code, HSE06 single point with band edges for the step to the valence-band top (18 atoms, 48 k-points): 12 s on 16 vCPUs (Intel Xeon).", "Its runs, timed or not, include those on the perfect crystal, and the semilocal search for the defect's structures."]}}